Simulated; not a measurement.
{"formula": "C6H2BrClI2", "space_group": "P2_1", "property": "electric field gradients and quadrupole couplings", "method": {"name": "r²SCAN+rVV10", "program": "dft", "known_error": "In our tests on 74 crystals, 83 quadrupole couplings of various elements lay typically 10% from the measured ones, and within 25% four times in five, though small ones can be far off."}, "notes": ["The gradients are for atoms at rest. Vzz is the tensor's principal value of largest size. A coupling is the size of eQVzz/h, for the isotope's tabulated quadrupole moment Q (Stone, IAEA, INDC(NDS)-0833, 2021). A site's number counts its element's sites in the structure's order.", "Spin–orbit coupling is left out, which can move the gradients at and beside I. In our tests it moved some heavy elements' by next to nothing, and Bi's in Bi₂Se₃ by over half.", "Our tests had no ²H. Where water or a CH₃, NH₃ or NH₄ group turns, a measured coupling is an average, and can be far smaller.", "The remaining notes are on the crystal's structure and ground state.", "In a crystal of molecules, the gap in r²SCAN+rVV10 was typically 35 to 45% narrower than by G₀W₀ in our tests."], "caution": "Some of these results are doubtful; see the notes after them.", "values": {"sites": {"C1": {"Vzz_1e21_V_per_m2": -3.38, "asymmetry": 0.67}, "C2": {"Vzz_1e21_V_per_m2": 2.21, "asymmetry": 0.35}, "C3": {"Vzz_1e21_V_per_m2": 2.2, "asymmetry": 0.34}, "C4": {"Vzz_1e21_V_per_m2": -2.38, "asymmetry": 0.37}, "C5": {"Vzz_1e21_V_per_m2": 2.19, "asymmetry": 0.3}, "C6": {"Vzz_1e21_V_per_m2": -3.37, "asymmetry": 0.6}, "C7": {"Vzz_1e21_V_per_m2": -2.42, "asymmetry": 0.38}, "C8": {"Vzz_1e21_V_per_m2": 2.28, "asymmetry": 0.89}, "C9": {"Vzz_1e21_V_per_m2": -2.37, "asymmetry": 0.3}, "C10": {"Vzz_1e21_V_per_m2": 2.23, "asymmetry": 0.34}, "C11": {"Vzz_1e21_V_per_m2": -2.13, "asymmetry": 0.98}, "C12": {"Vzz_1e21_V_per_m2": -2.4, "asymmetry": 0.31}, "H1": {"Vzz_1e21_V_per_m2": 2.83, "asymmetry": 0.08, "isotope": "2H", "quadrupole_coupling_size_MHz": 0.195, "highest_NQR_line_MHz": 0.151}, "H2": {"Vzz_1e21_V_per_m2": 2.83, "asymmetry": 0.08, "isotope": "2H", "quadrupole_coupling_size_MHz": 0.196, "highest_NQR_line_MHz": 0.151}, "H3": {"Vzz_1e21_V_per_m2": 2.84, "asymmetry": 0.08, "isotope": "2H", "quadrupole_coupling_size_MHz": 0.196, "highest_NQR_line_MHz": 0.151}, "H4": {"Vzz_1e21_V_per_m2": 2.87, "asymmetry": 0.08, "isotope": "2H", "quadrupole_coupling_size_MHz": 0.198, "highest_NQR_line_MHz": 0.153}, "I1": {"Vzz_1e21_V_per_m2": 116, "asymmetry": 0.11, "isotope": "127I", "quadrupole_coupling_size_MHz": 1926, "highest_NQR_line_MHz": 576}, "I2": {"Vzz_1e21_V_per_m2": 117, "asymmetry": 0.14, "isotope": "127I", "quadrupole_coupling_size_MHz": 1944, "highest_NQR_line_MHz": 581}, "I3": {"Vzz_1e21_V_per_m2": 117, "asymmetry": 0.08, "isotope": "127I", "quadrupole_coupling_size_MHz": 1950, "highest_NQR_line_MHz": 584}, "I4": {"Vzz_1e21_V_per_m2": 115, "asymmetry": 0.08, "isotope": "127I", "quadrupole_coupling_size_MHz": 1916, "highest_NQR_line_MHz": 574}, "Br1": {"Vzz_1e21_V_per_m2": 78.7, "asymmetry": 0.11, "isotope": "79Br", "quadrupole_coupling_size_MHz": 588, "highest_NQR_line_MHz": 294}, "Br2": {"Vzz_1e21_V_per_m2": 79.5, "asymmetry": 0.14, "isotope": "79Br", "quadrupole_coupling_size_MHz": 593, "highest_NQR_line_MHz": 298}, "Cl1": {"Vzz_1e21_V_per_m2": 35.4, "asymmetry": 0.15, "Vzz_axis": "towards a neighbouring C", "isotope": "35Cl", "quadrupole_coupling_size_MHz": 69.9, "highest_NQR_line_MHz": 35.1}, "Cl2": {"Vzz_1e21_V_per_m2": 35.8, "asymmetry": 0.15, "Vzz_axis": "towards a neighbouring C", "isotope": "35Cl", "quadrupole_coupling_size_MHz": 70.7, "highest_NQR_line_MHz": 35.5}}}, "structure": {"cell": {"a": 4.101, "b": 13.98, "c": 15.677, "beta": 93.97}, "sites": [["C", "2a", 0.1001, 0, 0.3982], ["C", "2a", 0.1038, 0.2044, 0.0317], ["C", "2a", 0.1029, 0.0155, 0.4856], ["C", "2a", 0.1527, 0.1344, 0.9707], ["C", "2a", 0.2197, 0.9164, 0.3645], ["C", "2a", 0.2198, 0.1884, 0.1156], ["C", "2a", 0.2384, 0.946, 0.5408], ["C", "2a", 0.3144, 0.049, 0.9933], ["C", "2a", 0.3517, 0.8472, 0.4203], ["C", "2a", 0.3821, 0.1047, 0.1399], ["C", "2a", 0.3688, 0.8617, 0.5088], ["C", "2a", 0.4281, 0.0351, 0.0787], ["H", "2a", -0.0243, 0.2701, 0.0143], ["H", "2a", 0.0023, 0.0808, 0.51], ["H", "2a", 0.2101, 0.9057, 0.2959], ["H", "2a", 0.4666, 0.0933, 0.2059], ["I", "2a", 0.0362, 0.6639, 0.1544], ["I", "2a", 0.2301, 0.9725, 0.6722], ["I", "2a", 0.3445, 0.4077, 0.8784], ["I", "2a", 0.5132, 0.7197, 0.3666], ["Br", "2a", 0.3752, 0.953, 0.9115], ["Br", "2a", 0.4328, 0.27, 0.4168], ["Cl", "2a", 0.054, 0.588, 0.671], ["Cl", "2a", 0.1555, 0.2737, 0.1928]], "relaxed_in": "r²SCAN+rVV10", "starting_structure": "a measured one from the Crystallography Open Database"}, "ground_state": {"method": "r²SCAN+rVV10", "program": "dft", "energy_above_hull_meV_per_atom": 288, "magnetic_order": "none"}, "notes_on_the_results": {"notes": ["By Löwdin's projections, Cl1's p orbital along the axis of Vzz holds 1.27 electrons, and the two across it 1.93 each on average; Cl2's p orbital along the axis of Vzz holds 1.26 electrons, and the two across it 1.93 each on average. These counts move charge from anions to cations, so they compare only between sites with like neighbours, and to about 0.03 electron. In our tests such counts followed large changes of a gradient, but not always those of about 10%.", "Where the asymmetry is near 1, Vzz's sign and axis say little."]}, "run_times": {"this_property": ["r²SCAN+rVV10 single point with electric field gradients (48 atoms, 48 k-points): 66 s on 16 vCPUs (Intel Xeon).", "r²SCAN+rVV10 single point (48 atoms, 48 k-points): 96 s on 16 vCPUs (Intel Xeon).", "Together these used 43 vCPU-minutes."]}}